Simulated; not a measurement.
{"formula": "Rb3Sb", "space_group": "P6_3/mmc", "property": "Seebeck coefficient against doping and temperature", "of": {"carriers": "holes"}, "method": {"name": "Boltzmann equation at a constant relaxation time, on r²SCAN's bands with spin–orbit coupling and without rVV10", "program": "The DFT code and BoltzTraP2 26.3.1", "known_error": "In our tests on 18 doped crystals with gaps under 1 eV in r²SCAN, it missed 76 measured coefficients by 24 μV/K in the median, and nine in ten by under 100. Our checks add no k-points between the lines that a note describes, so a value can occasionally be off by several times what they show, above all where many bands cross near an edge, as in a supercell."}, "notes": ["The undoped values hang on the gap, and the coefficient above all on the assumption that electrons and holes have the same relaxation time. At 300 K they hold only for a perfect crystal, since a real one's defects can outnumber so few carriers.", "Each mass is that of one parabolic band with as many holes and the same conductivity or Seebeck coefficient. Those are of the holes alone, and count the undoped crystal's own among them.", "The values without an axis are for grains of all orientations side by side.", "While one sign of carrier conducts, the coefficient depends on how the relaxation time changes with energy, and not on its length. The second set of values has scattering in proportion to the density of states, which in doped crystals missed measurements by more, nearly always falling short, and sometimes had the wrong sign.", "Doping only moves the Fermi level in the static crystal's bands, which is crude at 10²¹ per cm³. Phonon drag and polarons are left out, and whether the crystal can be so doped or so heated isn't calculated."], "caution": "Some of these results are doubtful; see the notes after them.", "values": {"net_doping_per_cm3": [1e+18, 1e+19, 1e+20, 1e+21], "seebeck_coefficient_microvolt_per_K": {"300 K": [749, 552, 354, 160], "600 K": [-297, 191, 389, 194], "900 K": [-214, -215, 172, 206]}, "seebeck_coefficient_with_scattering_by_density_of_states_microvolt_per_K": {"300 K": [221, 516, 326, 138], "600 K": [-304, -436, -264, 202], "900 K": [-174, -205, -338, -101]}, "seebeck_coefficient_by_axis_microvolt_per_K": {"a": {"300 K": [762, 565, 367, 170], "600 K": [-295, 205, 393, 196], "900 K": [-214, -213, 180, 207]}, "c": {"300 K": [730, 534, 336, 145], "600 K": [-300, 169, 383, 190], "900 K": [-214, -216, 158, 206]}}, "conductivity_over_relaxation_time_1e18_per_ohm_m_s": {"300 K": [0.007, 0.07, 0.69, 6.1], "600 K": [0.14, 0.072, 0.45, 4.1], "900 K": [1.1, 0.79, 0.47, 3.0]}, "conductivity_over_relaxation_time_by_axis_1e18_per_ohm_m_s": {"a": {"300 K": [0.0062, 0.062, 0.61, 5.7], "600 K": [0.13, 0.067, 0.42, 3.9], "900 K": [1.0, 0.72, 0.44, 2.9]}, "c": {"300 K": [0.0086, 0.086, 0.84, 6.9], "600 K": [0.17, 0.083, 0.5, 4.4], "900 K": [1.3, 0.93, 0.52, 3.3]}}, "undoped_seebeck_coefficient_microvolt_per_K": {"300 K": -619, "600 K": -301, "900 K": -213}, "undoped_seebeck_coefficient_with_scattering_by_density_of_states_microvolt_per_K": {"300 K": -644, "600 K": -275, "900 K": -170}, "undoped_seebeck_coefficient_by_axis_microvolt_per_K": {"a": {"300 K": -620, "600 K": -301, "900 K": -213}, "c": {"300 K": -618, "600 K": -302, "900 K": -212}}, "undoped_conductivity_over_relaxation_time_1e18_per_ohm_m_s": {"300 K": 0.001, "600 K": 0.19, "900 K": 1.2}, "undoped_conductivity_over_relaxation_time_by_axis_1e18_per_ohm_m_s": {"a": {"300 K": 0.00092, "600 K": 0.17, "900 K": 1.1}, "c": {"300 K": 0.0013, "600 K": 0.23, "900 K": 1.4}}, "undoped_carriers_of_each_sign_per_cm3": {"300 K": 6200000000000000.0, "600 K": 1.3e+18, "900 K": 9.3e+18}, "fermi_level_below_the_valence_band_top_eV": {"300 K": [-0.17, -0.11, -0.05, 0.02], "600 K": [-0.36, -0.28, -0.16, -0.03], "900 K": [-0.45, -0.42, -0.27, -0.09]}, "conductivity_mass_in_electron_masses": {"300 K": [4.0, 4.0, 4.1, 4.6], "600 K": [6.3, 6.3, 6.3, 6.9], "900 K": [8.6, 8.6, 8.6, 9.3]}, "seebeck_mass_in_electron_masses": {"300 K": [7.3, 7.3, 7.3, 6.7], "600 K": [5.1, 5.1, 5.0, 4.6], "900 K": [3.8, 3.8, 3.8, 3.5]}, "highest_power_factor_over_relaxation_time_1e10_W_per_m_K2_s": {"300 K": 16, "600 K": 15, "900 K": 13}, "doping_at_that_power_factor_per_cm3": {"300 K": 8e+20, "600 K": 1e+21, "900 K": 1e+21}, "seebeck_coefficient_at_that_power_factor_microvolt_per_K": {"300 K": 182, "600 K": 198, "900 K": 206}, "gap_of_these_bands_eV": 0.45}, "structure": {"cell": {"a": 6.306, "c": 11.124}, "sites": [["Rb", "2b", 0, 0, 0.25], ["Rb", "4f", "1/3", "2/3", 0.5837], ["Sb", "2c", "1/3", "2/3", 0.25]], "relaxed_in": "r²SCAN+rVV10", "starting_structure": "a calculated one from the Materials Project"}, "ground_state": {"method": "r²SCAN+rVV10", "program": "dft", "energy_above_hull_meV_per_atom": 0, "magnetic_order": "none"}, "notes_on_the_results": {"notes": ["The undoped crystal's own electrons and holes change the coefficient by 10 μV/K or more up to 10¹⁹ per cm³ at 600 K and up to 10²⁰ at 900 K, and the second set's often at heavier doping and lower temperature too. Those values, of which some even have their sign reversed, hang on the gap, and on giving electrons and holes the same relaxation time. r²SCAN usually makes a gap too narrow. HSE06 gives these bands a gap of 0.59 eV.", "The bands have a gap of 0.45 eV, against a gap of 0.48 eV without spin–orbit coupling.", "Within 0.3 eV of their top, the valence bands have maxima at H (2 valleys), at M (3 valleys, 0.01 eV lower), at L (3 valleys, 0.04 eV lower), at Γ (one valley, 0.06 eV lower) and further off at other points. Valleys with a barrier of under 15 meV between them count as one. Where two bands cross, the interpolation can make the crossing look like a valley.", "The sums count the calculated bands' states within 1.2 eV of the band edges, with BoltzTraP2's limit on the Fermi function's argument (fd._FD_XMAX) set to 60. For the second set, our script finds the mean squared velocity at each energy in bins of 0.005 meV, on up to eight randomly shifted k-meshes.", "BoltzTraP2 interpolated the bands from 135 k-points that symmetry leaves distinct, and misses further points near the edges by about 1 meV. The crystal's lattice planes lie up to 11.1 Å apart, so each k-point near a band edge was put on a line of 16 across the zone, at right angles to those planes. As a check, the sums were repeated with lines of half as many, and with a Fourier series that is smoother from one line to the next, each time with other random shifts. That changes the given tables of Seebeck coefficients and conductivities by 4% or less, with a coefficient's size taken as at least 86 μV/K and at most 500.", "The highest power factor is sought among the dopings of 10¹⁷ to 10²¹ per cm³ that give the coefficient the carriers' own sign, and leave the Fermi level within 0.5 eV of the gap. At 900 K it is still rising at one of those limits.", "The remaining notes are on the crystal's structure and ground state.", "In r²SCAN+rVV10, a gap as narrow as this crystal's is often half the real one, or less."]}, "run_times": {"this_property": ["r²SCAN single point, 2 runs (8 atoms): 7 s (32 k-points) and 16 s (144 k-points) on 4 vCPUs (AMD EPYC).", "r²SCAN single point with band energies, 2 runs (8 atoms, 75 k-points): 15 s (bands at 39 k-points) and 23 s (bands at 56 k-points) on 4 vCPUs (AMD EPYC).", "r²SCAN+SOC single point with band energies, 3 runs (8 atoms, 75 k-points): from 8 s (bands at 10 k-points) to 18 s (bands at 54 k-points) on 16 vCPUs (AMD EPYC), summing to 36 s.", "r²SCAN+SOC single point with band energies (8 atoms, 75 k-points, bands at 96 k-points): 73 s on 4 vCPUs (Intel Xeon).", "BoltzTraP2, band interpolation and Boltzmann transport, 3 runs (8 atoms, 8 bands): from 6 s to 9 s (both of those: 135 irreducible k-points) on 4 vCPUs (AMD EPYC), summing to 22 s.", "BoltzTraP2, band interpolation and search for valleys (8 atoms, 8 bands, 45 irreducible k-points): 3 s on 4 vCPUs (AMD EPYC).", "Together these used 20 vCPU-minutes."]}}